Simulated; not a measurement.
{"formula": "Yb2SnNbO6", "space_group": "C2/m", "property": "Mössbauer parameters", "of": {"nucleus": "119Sn"}, "method": {"name": "r²SCAN", "program": "dft", "known_error": "In our tests its isomer shifts missed 27 measured ones by 0.12 mm/s on average, and its splittings were typically a quarter off, and too large for tin(II)."}, "notes": ["The parameters are for atoms at rest. Velocities are for the γ ray of 23.87 keV. The splitting has the sign of eQVzz, for the excited level's tabulated quadrupole moment Q of −132 mb (Stone, IAEA, INDC(NDS)-0833, 2021).", "The hyperfine field rests on the calculated magnetic order, leaves out its orbital and dipolar parts, and isn't given as a value. At Sb in Pd₂MnSb it was 15% too large (Phys. Rev. C 13, OSTI 7362589).", "The isomer shift is against CaSnO₃ or SnO₂, from the density at the nucleus by a straight line that is fitted to the measured shifts of 27 sites. How well it ranks similar crystals hasn't been tested.", "Spin–orbit coupling is left out, which can move the gradients at and beside Yb and Sn. In our tests it moved some heavy elements' by next to nothing, and Bi's in Bi₂Se₃ by over half.", "The gradients are those of the magnetic state, whose order, uneven filling of the orbitals or slight distortion can give a site a gradient or an asymmetry that the structure's symmetry forbids.", "The remaining notes are on the crystal's structure and ground state.", "r²SCAN binds trivalent Yb too weakly, by about 0.6 eV for each Yb atom beyond its usual error, and divalent YbCl₂ by 0.4, in our tests against measurement. It also puts Yb's filled 4f levels too high, which narrows the gap of a compound of divalent Yb or closes it.", "r²SCAN can give a metal moments that are too large, or that the real one lacks, and can choose the wrong order."], "caution": "The crystal's structure or ground state is in some doubt; see the notes after the results.", "structure": {"cell": {"a": 10.317, "b": 5.632, "c": 5.496, "beta": 116.58}, "sites": [["Yb", "4i", 0.2463, 0, 0.7032], ["Sn", "2a", 0, 0, 0], ["Nb", "2d", 0, 0.5, 0.5], ["O", "4i", 0.3238, 0, 0.1463], ["O", "8j", 0.0975, 0.257, 0.3705]], "relaxed_in": "r²SCAN", "starting_structure": "a calculated one from the Alexandria database"}, "values": {"sites": {"Sn": {"isomer_shift_mm_per_s": 3.91, "quadrupole_splitting_mm_per_s": -1.33, "Vzz_1e21_V_per_m2": 15.5, "asymmetry": 0.48, "Vzz_axis": "along a", "contact_hyperfine_field_T": null}}}, "ground_state": {"method": "r²SCAN", "program": "dft", "energy_above_hull_meV_per_atom": 245, "magnetic_order": "ferromagnetic", "kind_of_order_is_decided_in_this_method": false}, "notes_on_the_results": {"notes": ["At Sn the calculation gives a contact hyperfine field of +1.7 T, counted as positive along the crystal's net spin moment.", "By Löwdin's projections, Sn's valence shell holds 1.64 s and 1.17 p electrons, of which the p orbital along the axis of Vzz holds 0.34 electrons, and the two across it 0.42 each on average. These counts move charge from anions to cations, so they compare only between sites with like neighbours, and to about 0.03 electron. In our tests an imbalance of under 0.2 electron followed the gradient poorly. In a few test crystals an s electron was worth about +3.6 mm/s of shift, and a p electron −0.4.", "The remaining notes are on the crystal's structure and ground state.", "The crystal's relaxation moved far from the starting structure.", "The magnetic order is undecided, since the lowest states are too close to rank with confidence.", "With an open 4f shell on Yb, the crystal may really have a gap: in our tests r²SCAN left none in NaYbS₂, to which HSE06 gave 2.2 eV."]}, "run_times": {"this_property": ["r²SCAN single point with electric field gradients, 2 runs (10 atoms, spin-polarised): 2.9 min (2,880 k-points) and 3.7 min (1,400 k-points) on 16 vCPUs.", "r²SCAN single point (10 atoms, 750 k-points, spin-polarised): 68 s on 16 vCPUs (Intel Xeon).", "Together these used 2.1 vCPU-hours."]}}